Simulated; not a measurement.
{"formula": "Na2TcCl2F4", "space_group": "C2/m", "property": "Bader charges", "method": {"name": "r²SCAN, with Bader's analysis of the density", "program": "our DFT code", "known_error": "In our tests on over 100 crystals, our DFT code's and VASP's mean charges of an element differed by 0.01 e in the median, and by about 0.3 e at most, in perchlorates, where our DFT code's match a calculation with all the electrons."}, "notes": ["A Bader charge is not an oxidation state: in a salt it's usually smaller, and in an alloy it also counts how the atoms share the space.", "Our own script averages the atoms' charges, and gives any maximum of the density on a bond between two like atoms of a non-metal or metalloid to those atoms.", "The remaining notes are on the crystal's structure and ground state.", "r²SCAN can choose the wrong magnetic order, or give one to a crystal that really has none."], "caution": "The crystal's structure or ground state is in some doubt; see the notes after the results.", "structure": {"cell": {"a": 10.491, "b": 6.989, "c": 5.884, "beta": 132.63}, "sites": [["Na", "4i", 0.3175, 0, 1.0223], ["Tc", "2a", 0, 0, 0], ["Cl", "4i", 0.2784, 0, 0.5005], ["F", "8j", 0.0872, 0.1891, 0.891]], "relaxed_in": "r²SCAN", "starting_structure": "a calculated one from the Alexandria database"}, "values": {"mean_charges_e": {"Na": 0.91, "Tc": 2.2, "Cl": -0.59, "F": -0.71}, "mean_basin_volumes_Å3": {"Na": 9.2, "Tc": 11.1, "Cl": 31.7, "F": 16.2}}, "ground_state": {"method": "r²SCAN", "program": "our DFT code", "energy_above_hull_meV_per_atom": 47, "magnetic_order": "ferromagnetic", "kind_of_order_is_decided_in_this_method": false}, "notes_on_the_results": {"notes": ["The remaining notes are on the crystal's structure and ground state.", "The crystal's relaxation moved far from the starting structure.", "The magnetic order is undecided, since the lowest states are too close to rank with confidence.", "The gap depends on the order: in r²SCAN and on the same k-points, another state, with opposed spins and no net moment, has a gap that is 0.30 eV wider.", "Without a U, the gap in r²SCAN of a compound with moments on an open d shell can be several times too narrow."]}, "run_times": {"this_property": ["Our DFT code, r²SCAN single point with Bader charges (9 atoms, 256 k-points, spin-polarised): 17 s on 16 vCPUs (Intel Xeon)."]}}